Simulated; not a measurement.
{"formula": "Zr2FeIr3", "space_group": "R-3m", "property": "magnetic ground state among collinear orders", "method": {"name": "r²SCAN", "program": "dft", "known_error": "On metals of V to Ni other than oxides and halides in our tests, it told rightly whether a magnet has a net moment or is an antiferromagnet in 82 of 96, made strong magnets' net moments 14% too large on average, and gave moments to 13 of 22 that have no magnetic order. Its competing phases and elements may have used any of our builds. Put on one zero, their energies agreed within 0.13 meV per atom in nine of ten, but about one magnetic run in fifty ended in another state."}, "notes": ["The moments are spins alone, and a site's is that within a sphere whose radius is about 0.4 of its atom's shortest bond.", "The values with spin–orbit coupling rest on a further run, with no atom moved and the spins started along c. All the others leave it out.", "r²SCAN puts the magnetic metals Cr, Fe and Co too low in energy beside many of their compounds, so one that has been made can seem unstable, most of all where that element is among its competing phases.", "Plain r²SCAN's moments in the antiferromagnetic metals that we tested were about right where the measured ones are large, but 1 to 2 μB too high where those are about 2 μB or less. Plain r²SCAN also gives moments, small or large, to many metals that have no magnetic order."], "caution": "Some of these results are doubtful; see the notes after them.", "structure": {"cell": {"a": 5.335, "c": 11.927}, "sites": [["Zr", "6c", 0, 0, 0.3724], ["Fe", "3a", 0, 0, 0], ["Ir", "9d", 0.5, 0, 0.5]], "relaxed_in": "r²SCAN", "starting_structure": "a guess, made by putting other elements into another crystal's structure, and relaxing or resizing it with learned potentials"}, "values": {"magnetic_order": "antiferromagnetic", "kind_of_order_is_decided_in_this_method": true, "net_moment_μB_per_formula_unit": 0.0, "site_moments_μB": {"Fe": [2.91, -2.91], "Ir": [0.15, -0.15, 0.0]}, "with_spin_orbit": {"sizes_of_spin_moments_μB": {"Fe": 2.9}}, "without_it_on_the_same_k_points": {"sizes_of_spin_moments_μB": {"Fe": 2.91}}, "list_of_orders": [{"order": "the ground state's order (spins opposed in 1/3 of the Fe–Fe pairs at 5.02 Å)", "energy_meV_per_magnetic_atom": -32}, {"order": "parallel spins", "energy_meV_per_magnetic_atom": 0}, {"order": "spins opposed in 2/3 of the Fe–Fe pairs at 5.02 Å", "energy_meV_per_magnetic_atom": 0.7}, {"order": "spins opposed in all of the Fe–Fe pairs at 5.02 Å", "energy_meV_per_magnetic_atom": 13.8}]}, "ground_state": {"method": "r²SCAN", "program": "dft", "energy_above_hull_meV_per_atom": 18}, "notes_on_the_results": {"notes": ["By their coarse meshes of k-points, the list's energies can be several meV off.", "Spins are opposed in 1/3 of the Fe–Fe pairs at 5.03 Å and in 2/3 at 5.33 Å. The spins form alternating (101) layers, 4.3 Å apart.", "This is the lowest state found from five collinear starts. The list's distances and energies, per Fe, are from rougher runs with fewer k-points, on the structure relaxed from parallel spins. With the two compared states relaxed and with the full k-points, this state lies 29 meV per Fe below parallel spins. The list leaves out the state without moments, which lies at +1076."]}}